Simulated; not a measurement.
{"title": "Selective deposition: Rh(acac)₃ [tris(acetylacetonato)rhodium] on a layer of the inhibitor aniline on bare Ru(0001)", "layer": {"each_molecule_binds_by": "aniline → C₆H₆N* + ½ H₂", "molecules_in_the_full_cell": 3, "molecules_per_nm2": 1.9, "note": "The layer is taken as given here, whether or not it would form and last at a process's temperature."}, "notation": "A star marks what is bound to the surface, and an inhibitor's group is written as its formula in square brackets.", "series": [{"series": "Selective deposition: Rh(acac)₃ [tris(acetylacetonato)rhodium] on a layer of aniline on each surface", "what_changes": "the surface"}, {"series": "Selective deposition: each precursor on a layer of aniline on bare Ru(0001)", "what_changes": "the precursor"}, {"series": "Selective deposition: Rh(acac)₃ [tris(acetylacetonato)rhodium] on a layer of each inhibitor on bare Ru(0001)", "what_changes": "the inhibitor"}], "method": {"slab": "The slab was cut from the bulk crystal, with 4 atomic layers. The lowest 2 are held at the bulk's places. Its pattern was then repeated in a wider cell. Learned potentials proposed the layer's packing. For this record DFT relaxed all but the 50 held atoms of the slab's 139 (Ru₁₀₀C₁₈H₁₈N₃), in a periodic cell of 13.49 by 13.49 Å at 120° (1.57 nm²) that is 30 Å high. Those atoms and that height are the full layer's.", "dft": "Plane-wave PAW DFT, with a cutoff of 540 eV (around which the plane waves fade out), a 2×2 mesh of k-points shifted from Γ by 0.5 and 0.5 of a step, Gaussian smearing of 0.2 eV and a dipole correction. Each gas is one molecule in a box, at the same cutoff. Structures were converged on r²SCAN+rVV10's own forces, to 0.05 eV/Å, or at worst 0.1, unless a doubt says otherwise, by our optimiser, in which a learned potential only chooses the next point. Each energy is then a single point with a search for lower electronic states, magnetic ones included. The values in optB88-vdW and rev-vdW-DF2 are such single points on r²SCAN+rVV10's structures, and not those methods' own minima or saddles.", "search": "The structures were proposed by the potential PET-MAD (PET-MAD-S 1.6, learned from r²SCAN without spin), with D3(BJ) added. For binding, the whole precursor was dropped on the layer from up to 32 starts, and the lowest were briefly annealed with the layer. A reaction's own start counts as bound too, unless the potential's way in to it has a hump that would hinder it. A lower start behind such a hump is noted, or listed as a reaction if it binds by over 1.8 eV. Each search's energies count from the lowest, in DFT, of a few forms of the layer alone, among them any lower one that it had itself made. These reactions were searched, unless a note says otherwise: the sort that is fastest on the clean face and up to two others, at the roomiest places that the layer leaves, and the likeliest of a few sorts of attack on the inhibitor. For each, the precursor was lowered into the layer from up to 32 starts, held with its bonds half made, and annealed. The lowest structures were climbed to saddles, or scanned along those bonds. Where the top was low, the precursor was also drawn back out by stages, to look for a higher point on its way in. DFT then converged the best path's top and its products, but didn't follow the path between them. A saddle has a negative curvature in DFT along the reacting bonds, and may have soft unstable motions besides. Where none was reached, the top is a structure that springs held, without the springs' energy, which can lie above or below the true saddle. Where the way in has a top too, the values are for the one whose free energy at 500 K is estimated to be higher, and each rate takes whichever is higher by its own method and temperature. A second learned potential also annealed some of the best structures, and its structure is used where DFT found that clearly lower. A lower pose or path, or another reaction altogether, may exist.", "states": "All of these are r²SCAN+rVV10's, unless a key names another method. An atom's number is its place in the cell, and a bonded neighbour is any atom within about 1.3 times the sum of the covalent radii, which at a saddle can be a mere contact. Energies count from the surface before the step, with any arriving gas far away. The dipole is the whole cell's, and is positive where its positive end is on top. The room above a site is the mean distance to the inhibitors' nearest heavy atom from points 1.5, 3 and 4.5 Å above it, each counted up to 6 Å. Positions are those of the precursor and the atoms that hold it, with the vacuum along +z.", "rates": "Rates are by transition-state theory, from each named method's energies on r²SCAN+rVV10's structures, with a value for each temperature. The spread is the range of the methods' logarithms. rev-vdW-DF2 and optB88-vdW are close kin, so their agreement shows little. Gases are ideal, with their translation, rigid rotation, symmetry number and spin. Vibrations from the clean face are r²SCAN+rVV10's harmonic ones for the same sort of state without the inhibitor, so they leave out any entropy that crowding takes. Estimated vibrations come from a rule of ours, which turns a gas's rigid motions into soft vibrations and is fitted to calculated ones, so their prefactors are only typical ones. On 919 calculated states, most of them outside that fit, it misses the free energy's thermal part by 12% on average (about 13-fold in a rate at 280 °C), and by far more with bulky ligands, so it's shifted to match a like calculated state where there is one. Where a large freed ligand's level on a layer has only an estimate, that is corrected by its mean miss on the clean faces for which we calculated the vibrations. Every site is taken to cover 0.2 nm², to match the calculated one, to ignore its neighbours and to trap each molecule that strikes it while it's empty. Desorption follows from that by detailed balance. “At once” marks a constant over kT/h, about 10¹³ s⁻¹, where this theory fails and no spread is given. A reaction's rate is how fast an unreacted site is converted for good, if that were its only reaction. A product can fall back until its by-product leaves, or until a further step uses it up, which is assumed to take a second. Only the time that a site spends unreacted is counted, so a rate can exceed that step's. An H atom that splits off an arriving molecule on a metal is assumed not to return. The rate includes the wait for a molecule, so it can't exceed the collisions, and methods that all reach that limit may still differ on the barrier. Tunnelling, other conformers and a weakly bound molecule's free gliding are left out, so the spread isn't the whole error. These are single steps on an ideal face, and not rates of growth."}, "known_errors": ["This method's transition states missed our check against measurements: r²SCAN+rVV10 put 18 of 19, mostly of small molecules on silicon and metals, lower against the gas than experiments do, and was off by 0.38 eV on average (76% of their mean size, or 3.7 decades in a rate at 250 °C), and rev-vdW-DF2 by 0.30 eV (59%). A second check judged r²SCAN+rVV10's mean errors by pass marks that we fixed beforehand. Its measurements are mostly of small molecules, and its desorptions mostly of weakly bound ones, near 200 K. The 55 free-energy barriers to desorption from metals were 22% off, mostly too high, which passes, but is no better than guessing one value for all (rev-vdW-DF2 was 30% off, mostly too low, and misses). Without Au and Ag r²SCAN+rVV10's error is 32%, which would miss. The 31 on bare oxides and graphite were 18% off, which passes (rev-vdW-DF2 was 29% off, and misses). The 20 prefactors of desorption were 1.5 decades off, mostly too high, which only just passes, but is no better than guessing one value for all. The 16 free-energy barriers to a first reaction on metals were 26% off, mostly too low, which misses (rev-vdW-DF2 was 26% off, mostly too low, and misses). The 14 free-energy barriers to a layer's decomposition on metals were 51% off, mostly too high, which misses, and is no better than guessing one value for all (rev-vdW-DF2 was 50% off, and misses). The worst was four times too high, in a perfect layer that left its fragments no free site, and 3 more layers gave no value. The 10 chances that a precursor reacts at a collision were 4.2 decades off, too high in 8, which misses, and is no better than guessing one value for all (rev-vdW-DF2 was 4.0 decades off, too high in 8, and misses). About half of those references are our estimates from the dose that saturates a face, whereas the calculation is for its best site. The 12 chances that H₂ or CH₄ reacts at a collision with a metal were 1.6 decades off, too high in 12, which passes (rev-vdW-DF2 was 1.0 decades off, too high in 10, and passes). The 43 full layers' densities were 27% off, which misses. On metals the outcome was right for 42 of 43 molecules that react on heating, and 18 of 27 that leave whole, which misses. Another 5 of its slowest cases hadn't ended. No rate was checked for a precursor of Mo, Ru or Hf, on a native oxide, or for any precursor on a layer.", "The layer is one packing in a small periodic cell, on an ideal slab, and a missing molecule repeats in every cell. A real layer has a range of gaps, and boundaries and dirt, and can spread aside to make room. A co-reactant can also change it, as by hydrolysing a silane's remaining ligands. So these numbers don't say whether a real film grows. No barrier in a layer has been checked against a measurement.", "Forty cases on layers were searched again, from another seed and with twice the effort. In r²SCAN+rVV10, 76 bound states moved by 0.06 eV on average (5% of the binding), and three were lower by 0.2 to 0.9 eV. 126 reactions' tops moved by 0.15 eV (13% of their mean distance from the gas's level): 12 were lower by 0.2 to 1.3 eV, and 14 higher by 0.2 to 1.0. So the fastest rate at 250 °C moved over a hundredfold on 17 of 75 faces. Both searches share their potentials and their rules for sites, and can miss the same path.", "Outside the rates, energies are electronic ones, extrapolated to no smearing, with no zero-point, thermal or entropy terms and no spin–orbit coupling. They hold for this slab and coverage, and the slab's size wasn't varied for this case.", "These are calculated steps on ideal slabs, and no forecast of whether or where a film grows, even where the methods agree. A rule that we built on such steps called 22 of 50 published cases of selective deposition rightly (44%), where always saying “no selectivity” gets 25."], "on_the_full_layer": {"the_layer_alone": {"room_above_the_roomiest_site_Å": 3.2, "work_function_eV": 3.72, "dipole_e_Å": 1.22}, "binding": {"value": {"quantity": "adsorption energy of the whole precursor, which is negative where it binds", "eV": {"r²SCAN+rVV10": -1.03, "optB88-vdW": -1.17, "rev-vdW-DF2": -0.83}, "agreement": "The slab's 3 methods with dispersion agree on the sign, and span 0.34 eV, or 33% of r²SCAN+rVV10's value."}, "held_by": "no bond or hydrogen bond, going by distances", "shortest_distances_Å": {"its H to the face's Ru": 2.6}, "height_of_its_Rh_above_the_undisturbed_layer's_highest_heavy_atom_Å": 3.9, "bader_charge_of_the_bound_molecule_e": -0.06}, "reactions": [{"sort": "scission of one of its C–H bonds", "equation": "Rh(acac)₃ → C₁₅H₂₀O₆Rh* + H*, by C–H scission"}, {"sort": "scission of its Rh–acac bond", "equation": "Rh(acac)₃ → Rh(acac)₂* + acac*", "outcome": "DFT converged a saddle, which in the learned potential leads from the whole precursor to the products. On the way in between the inhibitors, the potential found no hump that lay above both its own top of the reaction and a level 1.1 eV under the gas.", "values": [{"quantity": "energy of the saddle, from the layer and the gas apart", "eV": {"r²SCAN+rVV10": 1.21, "optB88-vdW": 1.15, "rev-vdW-DF2": 1.55}, "agreement": "The slab's 3 methods with dispersion agree on the sign, and span 0.40 eV, or 33% of r²SCAN+rVV10's value."}, {"quantity": "barrier, from the bound precursor to the saddle", "eV": {"r²SCAN+rVV10": 2.23, "optB88-vdW": 2.32, "rev-vdW-DF2": 2.37}, "agreement": "The slab's 3 methods with dispersion span 0.14 eV, or 6% of r²SCAN+rVV10's value."}, {"quantity": "that top less the same reaction's on the clean face, each from its own reactants apart, in its own cell and at its own best site, which needn't be the same one", "eV": {"r²SCAN+rVV10": 4.67, "optB88-vdW": 3.68, "rev-vdW-DF2": 4.17}, "agreement": "The slab's 3 methods with dispersion agree on the sign, and span 0.99 eV, or 21% of r²SCAN+rVV10's value."}, {"quantity": "reaction energy with all the products on the surface, from the layer and the gas apart", "eV": {"r²SCAN+rVV10": -0.35, "optB88-vdW": -0.22, "rev-vdW-DF2": 0.1}, "agreement": "The slab's 3 methods with dispersion disagree on the sign, and span 0.45 eV, or 129% of r²SCAN+rVV10's value."}], "states": [{"state": "the reaction's top", "energy_eV": 1.21, "lengths_Å": {"Rh140–O157": 2.55, "Rh140–O161": 3.09, "Rh140–Ru77": 2.41, "O157–Ru97": 2.25}, "height_of_its_Rh_above_the_undisturbed_layer's_highest_heavy_atom_Å": 0.1, "bonded_neighbours_Å": {"Ru77": "Rh140 2.41, 9 Ru at 2.56 to 2.75", "Ru97": "O157 2.25, 9 Ru at 2.60 to 2.72", "Rh140": "O143 2.05, O147 2.05, Ru77 2.41, Ru78 2.94", "O157": "C156 1.30, Ru97 2.25", "O161": "C159 1.23"}, "bader_charges_e": {"Ru77": 0.02, "Ru97": 0.17, "Rh140": 0.7, "O157": -1.19, "O161": -1.19}, "work_function_eV": 3.6, "dipole_e_Å": 1.31}, {"state": "the products on the surface", "energy_eV": -0.35, "lengths_Å": {"Rh140–O157": 3.54, "Rh140–O161": 5.19, "Rh140–Ru77": 2.59, "O157–Ru97": 2.15}, "height_of_its_Rh_above_the_undisturbed_layer's_highest_heavy_atom_Å": 0.2, "bonded_neighbours_Å": {"Ru77": "9 Ru at 2.58 to 2.72, Rh140 2.59", "Ru97": "O157 2.15, 9 Ru at 2.62 to 2.72", "Rh140": "O171 2.06, O143 2.09, O147 2.11, O175 2.24, Ru77 2.59, Ru78 2.69", "O157": "C156 1.28, Ru97 2.15", "O161": "C159 1.24"}, "bader_charges_e": {"Ru77": 0.02, "Ru97": 0.21, "Rh140": 0.76, "O157": -1.19, "O161": -1.23}, "work_function_eV": 3.46, "dipole_e_Å": 1.43}]}, {"sort": "an attack at the inhibitor's own N–H", "equation": "[C₆H₅N]H* + Rh(acac)₃ → [C₆H₅N]Rh(acac)₂* + Hacac", "outcome": "DFT converged a saddle, which in the learned potential leads from the whole precursor to the products. The top of the way in is no saddle, but a structure with the precursor's bonds to the surface held as at the start of the learned potential's path, which was the highest point on its way in.", "doubts": ["Some of these results are doubtful; see the notes after them."], "values": [{"quantity": "energy of the saddle, from the layer and the gas apart", "eV": {"r²SCAN+rVV10": 0.49, "optB88-vdW": 0.24, "rev-vdW-DF2": 0.66}, "agreement": "The slab's 3 methods with dispersion agree on the sign, and span 0.42 eV, or 86% of r²SCAN+rVV10's value."}, {"quantity": "barrier, from the bound precursor to the saddle", "eV": {"r²SCAN+rVV10": 1.51, "optB88-vdW": 1.41, "rev-vdW-DF2": 1.49}, "agreement": "The slab's 3 methods with dispersion span 0.10 eV, or 7% of r²SCAN+rVV10's value."}, {"quantity": "reaction energy with all the products on the surface, from the layer and the gas apart", "eV": {"r²SCAN+rVV10": 0.07, "optB88-vdW": -0.2, "rev-vdW-DF2": 0.21}, "agreement": "The slab's 3 methods with dispersion disagree on the sign, and span 0.41 eV, about a value near zero."}, {"quantity": "reaction energy with its last product in the gas, from the layer and the gas apart", "eV": {"r²SCAN+rVV10": 0.75, "optB88-vdW": 0.56, "rev-vdW-DF2": 0.71}, "agreement": "The slab's 3 methods with dispersion agree on the sign, and span 0.19 eV, or 25% of r²SCAN+rVV10's value."}], "states": [{"state": "the top of the way in", "energy_eV": 0.33, "height_of_its_Rh_above_the_undisturbed_layer's_highest_heavy_atom_Å": 2.6}, {"state": "the reaction's top", "energy_eV": 0.49, "lengths_Å": {"H134–O143": 0.99, "Rh140–N127": 2.14, "N127–H134": 2.11, "Rh140–O143": 3.51, "Rh140–O147": 2.11}, "height_of_its_Rh_above_the_undisturbed_layer's_highest_heavy_atom_Å": 2.0, "bonded_neighbours_Å": {"N127": "C128 1.38, Ru89 2.06, Rh140 2.14", "H134": "O143 0.99", "Rh140": "O171 1.99, O175 2.01, O157 2.04, O161 2.08, O147 2.11, N127 2.14", "O143": "H134 0.99, C142 1.32"}, "bader_charges_e": {"N127": -1.07, "H134": 0.64, "Rh140": 1.38, "O143": -1.2}, "work_function_eV": 2.6, "dipole_e_Å": 2.19}, {"state": "the products on the surface", "energy_eV": 0.07, "lengths_Å": {"H134–O143": 1.0, "Rh140–N127": 2.12, "N127–H134": 3.47, "Rh140–O143": 4.16, "Rh140–O147": 2.07}, "height_of_its_Rh_above_the_undisturbed_layer's_highest_heavy_atom_Å": 2.0, "bonded_neighbours_Å": {"N127": "C128 1.38, Ru89 1.98, Rh140 2.12", "H134": "O143 1.00", "Rh140": "O171 1.98, O175 2.00, O157 2.04, O161 2.07, O147 2.07, N127 2.12", "O143": "H134 1.00, C142 1.32"}, "bader_charges_e": {"N127": -1.02, "H134": 0.65, "Rh140": 1.41, "O143": -1.19}, "work_function_eV": 2.61, "dipole_e_Å": 2.19}, {"state": "the surface without what leaves", "energy_eV": 0.75, "lengths_Å": {"Rh140–N127": 2.08}, "height_of_its_Rh_above_the_undisturbed_layer's_highest_heavy_atom_Å": 1.4, "bonded_neighbours_Å": {"N127": "C128 1.57, Ru89 2.06, Ru94 2.11, Ru90 2.16, Rh140 2.08", "Rh140": "O175 2.02, O157 2.04, O161 2.05, O171 2.15, C128 2.04, N127 2.08"}, "bader_charges_e": {"N127": -1.0, "Rh140": 1.16}, "work_function_eV": 3.49, "dipole_e_Å": 1.43}], "notes_on_the_results": {"doubts": ["The springs bear a force of up to 1.2 eV/Å in the top of the way in, so it may lie some tenths of an eV from a true saddle."]}}], "rates": {"celsius": [150, 250, 350], "gas_pressure_Pa": 10, "log10_collisions_with_a_site_per_second": [4.1, 4.1, 4.0], "the_whole_molecule": {"vibrations": "estimated", "entropy_of_adsorption_J_per_mol_K_at_250_C_and_1_bar": -210, "desorption": {"log10_prefactor_per_second_at_250_C": 18.8, "arrhenius_activation_energy_eV_at_250_C": {"r²SCAN+rVV10": 0.91, "rev-vdW-DF2": 0.71, "optB88-vdW": 1.06}, "log10_rate_constant_per_second": {"r²SCAN+rVV10": [7.9, 10.0, 11.4], "rev-vdW-DF2": [10.3, 11.9, 13.0], "optB88-vdW": [6.2, 8.6, 10.2], "spread": [4.1, 3.3, 2.8]}}, "log10_share_of_sites_taken_if_it_did_not_react": {"r²SCAN+rVV10": [-3.8, -6.0, -7.4], "rev-vdW-DF2": [-6.2, -7.9, -9.0], "optB88-vdW": [-2.1, -4.5, -6.2], "spread": [4.1, 3.4, 2.8]}}, "reactions": [{"equation": "Rh(acac)₃ → C₁₅H₂₀O₆Rh* + H*, by C–H scission"}, {"equation": "Rh(acac)₃ → Rh(acac)₂* + acac*", "vibrations": "from the clean face and estimated", "over_its_transition_state_from_the_bound_molecule": {"log10_prefactor_per_second_at_250_C": 9.1, "log10_rate_constant_per_second": {"r²SCAN+rVV10": [-14.3, -9.9, -6.8], "rev-vdW-DF2": [-16.0, -11.2, -7.9], "optB88-vdW": [-15.4, -10.7, -7.5], "spread": [1.7, 1.3, 1.1]}}, "log10_rate_per_site_per_second_if_it_were_the_only_reaction": {"r²SCAN+rVV10": [-18.1, -15.8, -14.4], "rev-vdW-DF2": [-22.2, -19.1, -17.7], "optB88-vdW": [-17.4, -15.3, -15.1], "spread": [4.8, 3.8, 3.3]}}, {"equation": "[C₆H₅N]H* + Rh(acac)₃ → [C₆H₅N]Rh(acac)₂* + Hacac, where the inhibitor's group is in square brackets", "vibrations": "estimated", "over_its_transition_state_from_the_bound_molecule": {"log10_prefactor_per_second_at_250_C": 9.1, "log10_rate_constant_per_second": {"r²SCAN+rVV10": [-5.7, -2.9, -1.0], "rev-vdW-DF2": [-5.5, -2.7, -0.8], "optB88-vdW": [-4.5, -1.9, -0.1], "spread": [1.2, 1.0, 0.9]}}, "log10_rate_per_site_per_second_if_it_were_the_only_reaction": {"r²SCAN+rVV10": [-9.5, -8.8, -8.3], "rev-vdW-DF2": [-11.6, -10.6, -9.8], "optB88-vdW": [-6.6, -6.5, -6.3], "spread": [5.0, 4.1, 3.5]}}]}}, "on_the_layer_with_one_molecule_missing": {"the_layer_alone": {"room_above_the_roomiest_site_Å": 4.9, "work_function_eV": 4.07, "dipole_e_Å": 0.94}, "binding": {"value": {"quantity": "adsorption energy of the whole precursor, which is negative where it binds", "eV": {"r²SCAN+rVV10": -1.89, "optB88-vdW": -1.46, "rev-vdW-DF2": -1.26}, "agreement": "The slab's 3 methods with dispersion agree on the sign, and span 0.63 eV, or 33% of r²SCAN+rVV10's value."}, "held_by": "bonding of its C to the face's Ru and bonding of its O to the face's Ru", "shortest_distances_Å": {"its O to the face's Ru": 2.14, "its C to the face's Ru": 2.13}, "height_of_its_Rh_above_the_undisturbed_layer's_highest_heavy_atom_Å": 1.3, "bader_charge_of_the_bound_molecule_e": -0.99}, "reactions": [{"sort": "scission of one of its C–H bonds", "equation": "Rh(acac)₃ → C₁₅H₂₀O₆Rh* + H*, by C–H scission"}], "not_searched": ["No further reaction was searched, since in the learned potential the precursor reacts freely with the face itself."], "rates": {"celsius": [150, 250, 350], "gas_pressure_Pa": 10, "log10_collisions_with_a_site_per_second": [4.1, 4.1, 4.0], "the_whole_molecule": {"vibrations": "estimated", "entropy_of_adsorption_J_per_mol_K_at_250_C_and_1_bar": -286, "desorption": {"log10_prefactor_per_second_at_250_C": 22.8, "arrhenius_activation_energy_eV_at_250_C": {"r²SCAN+rVV10": 2.08, "rev-vdW-DF2": 1.45, "optB88-vdW": 1.66}, "log10_rate_constant_per_second": {"r²SCAN+rVV10": [-2.1, 2.7, 5.9], "rev-vdW-DF2": [5.4, 8.8, 11.0], "optB88-vdW": [3.0, 6.8, 9.3], "spread": [7.5, 6.1, 5.1]}}, "log10_share_of_sites_taken_if_it_did_not_react": {"r²SCAN+rVV10": [0.0, 0.0, -1.9], "rev-vdW-DF2": [-1.4, -4.7, -7.0], "optB88-vdW": [0.0, -2.7, -5.3], "spread": [1.4, 4.7, 5.1]}}, "reactions": [{"equation": "Rh(acac)₃ → C₁₅H₂₀O₆Rh* + H*, by C–H scission"}]}}, "run_times": ["annealing of the layer with the learned potential PET-MAD and D3(BJ), 2 runs (126 to 139 atoms): 431 to 497 s each on 16 vCPUs (AMD EPYC).", "search for the precursor's poses on the layer with the learned potential PET-MAD and D3(BJ), 2 runs (169 to 182 atoms): 1,275 to 1,283 s each on 16 vCPUs (AMD EPYC).", "search for the precursor's reaction in the layer with the learned potential PET-MAD and D3(BJ), 4 runs (169 to 182 atoms): 2,830 to 5,841 s each on 16 vCPUs (AMD EPYC, Intel Xeon).", "r²SCAN+rVV10 relaxation of a molecule in the DFT code, with the learned potential PET-MAD choosing the steps (43 atoms): 67 s on 16 vCPUs (AMD EPYC).", "r²SCAN+rVV10 single point of a molecule in the DFT code, with a search for lower electronic states (43 atoms): 64 s on 16 vCPUs (AMD EPYC).", "r²SCAN+rVV10 relaxation, with the learned potential PET-MAD choosing the steps, 12 runs (126 to 182 atoms): 87 to 799 s each on 16 vCPUs (AMD EPYC, Intel Xeon).", "anneals by molecular dynamics, and relaxations with a learned potential, and not DFT, 9 runs (169 to 182 atoms): 72 to 173 s each on one shared H100.", "r²SCAN+rVV10 single point, with a search for lower electronic states, 13 runs (126 to 182 atoms): 1,545 to 8,176 s each on 16 vCPUs (AMD EPYC, Intel Xeon).", "r²SCAN+rVV10 search for a saddle in the DFT code, with the learned potential PET-MAD choosing the steps, 6 runs (169 to 182 atoms): 547 to 2,416 s each on 16 vCPUs (AMD EPYC, Intel Xeon).", "a run of the DFT code that needed more memory, 2 runs (182 atoms): 1,254 to 3,375 s each on 16 vCPUs (Intel Xeon).", "r²SCAN+rVV10 single point, with a search for lower electronic states (182 atoms): 1,568 s on 32 vCPUs (AMD EPYC).", "r²SCAN+rVV10 held relaxation, with the learned potential PET-MAD choosing the steps (182 atoms): 635 s on 16 vCPUs (Intel Xeon).", "r²SCAN+rVV10 relaxation of a molecule in the DFT code, with the learned potential PET-MAD choosing the steps (15 atoms): 41 s on 8 vCPUs (AMD EPYC).", "r²SCAN+rVV10 single point of a molecule in the DFT code, with a search for lower electronic states (15 atoms): 29 s on 8 vCPUs (AMD EPYC).", "rev-vdW-DF2 single point, with a search for lower electronic states, 13 runs (126 to 182 atoms): 858 to 1,754 s each on 16 vCPUs (AMD EPYC, Intel Xeon).", "optB88-vdW single point, with a search for lower electronic states, 14 runs (126 to 182 atoms): 809 to 3,304 s each on 16 vCPUs (AMD EPYC, Intel Xeon).", "rev-vdW-DF2 single point of a molecule in the DFT code, with a search for lower electronic states (43 atoms): 48 s on 16 vCPUs (AMD EPYC).", "optB88-vdW single point of a molecule in the DFT code, with a search for lower electronic states (43 atoms): 53 s on 16 vCPUs (AMD EPYC).", "rev-vdW-DF2 single point, with a search for lower electronic states (182 atoms): 1,467 s on 32 vCPUs (Intel Xeon).", "rev-vdW-DF2 single point of a molecule in the DFT code, with a search for lower electronic states (15 atoms): 19 s on 8 vCPUs (AMD EPYC).", "optB88-vdW single point of a molecule in the DFT code, with a search for lower electronic states (15 atoms): 19 s on 8 vCPUs (AMD EPYC)."]}